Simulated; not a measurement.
{"formula": "ThCu2", "space_group": "P6/mmm", "property": "phonon-limited electrical resistivity", "method": {"name": "Harmonic phonons and their coupling to the electrons by linear response in r²SCAN, without spin–orbit coupling, and then the Boltzmann equation, whose result our own script scales to the converged plasma energy", "program": "our DFT code", "known_error": "In our tests it gave 0.35 to 1.6 times the measured resistivities of 37 compounds, and typically 0.85 times."}, "notes": ["The mesh of phonons stands for a supercell 13 Å wide. The electrons' smearing of 0.4 eV, with which the phonons were calculated, can hide a weak charge-density wave. For the sums over the Fermi surface, the phonons and their coupling were interpolated onto a much denser mesh.", "The resistivity that is given without an axis is the inverse of the conductivity's mean over directions, the mean free path is a mean too, and the plasma energy a root mean square.", "Spin–orbit coupling is left out, which may matter with Th.", "In our tests on 20 superconductors, λ in r²SCAN was typically 1.5 times the value inferred from experiment."], "caution": "Some of these results are doubtful; see the notes after them.", "structure": {"cell": {"a": 4.357, "c": 3.502}, "sites": [["Th", "1a", 0, 0, 0], ["Cu", "2d", "1/3", "2/3", 0.5]], "relaxed_in": "r²SCAN", "starting_structure": "a measured one from the Crystallography Open Database"}, "values": {"resistivity_300K_microohm_cm": 25, "resistivity_by_axis_300K_microohm_cm": {"a": 21, "c": 37}, "resistivity_rise_300K_percent_per_K": 0.34, "resistivity_77K_microohm_cm": 5.2, "resistivity_of_8nm_wire_along_best_of_three_axes_300K_microohm_cm": 32, "current_weighted_mean_free_path_300K_nm": 5.8, "drude_lifetime_300K_fs": 8.7, "electronic_thermal_conductivity_by_wiedemann_franz_300K_W_per_m_K": 30, "plasma_energy_eV": 4.8, "plasma_energy_by_axis_eV": {"a": 5.1, "c": 4.0}, "root_mean_square_fermi_speed_1e6_m_per_s": 0.52, "states_of_both_spins_at_fermi_level_per_eV_per_atom": 0.61, "electron_phonon_coupling_lambda": 0.48, "transport_electron_phonon_coupling": 0.49, "phonon_energy_below_which_half_of_the_transport_coupling_lies_meV": 10, "phonon_energy_below_which_half_of_the_resistivity_at_77K_lies_meV": 9.9}, "ground_state": {"method": "r²SCAN", "program": "our DFT code", "energy_above_hull_meV_per_atom": 0, "magnetic_order": "none"}, "repeats": [{"of": "the Boltzmann equation for a metal", "report": ["Resistivity: VASP repeated it on the same r²SCAN crystal, by moving atoms in a supercell of 108 atoms, 13.0 Å wide, and worked out the matrix elements between 600 points of the Fermi surface. From those, our own solver of the Boltzmann equation gives 25.8 μΩ cm. It is 22.1 in the plane of a and b, and 39.2 along c. By Ziman's formula it rises by 0.345% per K, and falls to 5.4 μΩ cm at 77 K. VASP's bands give a plasma energy of 4.72 eV, and so a lifetime of 8.49 fs. Scaled to that resistivity, our DFT code's mean free path would be 5.56 nm. The wire wasn't repeated.", "VASP took the crystal as our DFT code had relaxed it, so that structure is unchecked. The mean free path is our DFT code's own, scaled by the ratio of the two codes' resistivities. VASP's values come from a supercell of 108 atoms, 13.0 Å wide, with phonons that are interpolated plainly. The repeat's resistivity is from our own solver of the Boltzmann equation, on VASP's matrix elements."], "run_times": {"this_calculation": ["Our DFT code, r²SCAN DFPT electron–phonon coupling with its ground state and Boltzmann resistivity (3 atoms, 972 k-points, 36-point q-mesh, 18,432-point fine k- and q-mesh): 5.2 min on 16 vCPUs (AMD EPYC)."]}}], "notes_on_the_results": {"notes": ["In μΩ cm, the resistivity is 1207 times the transport coupling, λ_tr, over the square of the plasma energy in eV, times 0.98 for how fully 300 K excites the phonons, and times 0.97 for the rest: the current favours the states that scatter least, and the bands change within kT of the Fermi level. The rise with temperature and the value at 77 K are by Ziman's formula, which at 77 K lay 10 to 80% above the full Boltzmann equation in our tests.", "The wire is a square one along a, the best of three directions at right angles, whose walls scatter every electron diffusely. Wires in other directions may differ: in our two tests on cubic metals, they gave up to 7% more in NiAl, and about twice as much in ReO₃.", "The mean free path isn't scaled to the converged plasma energy, and its convergence with the mesh for the Fermi surface wasn't checked. With an eighth of the points on the mesh for the Fermi surface, the resistivity comes out within 1%, and the wire's differs by under 1%. The full mesh's density of states is within 3% of the converged one. The phonons' own mesh wasn't refined. At q = (0.5, 0, 0) and q = (0.5, 0, 0.5) in the reciprocal axes of the cell that is given, where a distortion would double the primitive cell, the phonons are merely interpolated, so an instability there could be missed.", "The remaining notes are on the crystal's structure and ground state.", "Learned potentials relaxed some other structures of this formula and put them higher, and DFT didn't calculate them, so one may still be lower."]}, "run_times": {"this_property": ["Our DFT code, r²SCAN single point (3 atoms, 189 k-points): 4 s on 4 vCPUs (AMD EPYC).", "Our DFT code, r²SCAN relaxation (3 atoms, 891 k-points, 4 steps): 12 s on 4 vCPUs (AMD EPYC).", "Our DFT code, r²SCAN relaxation (3 atoms, 4,275 k-points, 5 steps): 9 s on 16 vCPUs (AMD EPYC).", "Our DFT code, r²SCAN DFPT electron–phonon coupling with its ground state, Boltzmann resistivity and Eliashberg equations (3 atoms, 972 k-points, 36-point q-mesh, 18,432-point fine k- and q-mesh): 7.6 min on 16 vCPUs (AMD EPYC).", "Together these used 2.1 vCPU-hours."]}}